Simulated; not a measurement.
{"step": "SiH4* → SiH3* + H*", "covered_by": "I*, 9 in the cell, or 6.6 a nm²", "face": "C54-TiSi₂(111)", "about": "Part of a network of reactions for the thermal atomic layer deposition of TiSi2 on itself. The slab was cut from the crystal at rev-vdW-DF2's lattice (a = 4.805, b = 8.267, c = 8.541 Å), and is 6.9 Å thick, with its lowest 42% of atoms held and Si outermost. In rev-vdW-DF2 it had the lowest surface energy of 26 endings of 9 low-index faces that aren't polar, each in its smallest cell, at chemical potentials midway between those of the film's equilibria with its two neighbouring solids. In rev-vdW-DF2's tests of this slab with Cl, CO and an adatom, a finer k-mesh than the energies' moved an energy of adsorption by up to 0.01 eV (1.1%), a wider cell (where the site was the same) by 0.006 eV (0.5%), and more held layers by 0.04 eV (3.5%), where the percentages are of those energies' mean size. The film is taken to be this form of the crystal, though it may grow in another, or be amorphous.", "method": "Plane-wave PAW DFT in our DFT code. rev-vdW-DF2 made the structures and vibrations, from starts that learned potentials proposed, and r²SCAN+rVV10, optB88-vdW and RPBE are single points on those structures. optB88-vdW is close kin to rev-vdW-DF2, so their agreement shows little. RPBE has no dispersion, so it binds large fragments too weakly, to the slab and to each other. A star marks what is adsorbed. Energies are electronic, with no zero-point energy unless they say so. PET-MAD ran with D3 dispersion. The slab is Ti24Si48, with its lowest 30 atoms held, in a cell of 1.36 nm² by 27.5 Å, with a dipole correction. Its k-mesh is 2×2 shifted for structures and 3×3 for energies, which are extrapolated from a Gaussian smearing of 0.2 eV. Each energy had a search for lower electronic states. rev-vdW-DF2's also tested for a magnet, and the other methods have spin only where it found one. In a bond or a structure the slab's atoms are marked (s) and the layer's (l), and z is from the slab's highest atom under the layer alone. Atoms count as bonded within 1.22 times the sum of their covalent radii plus 0.1 Å, and hollows of different stacking aren't told apart. Wavenumbers are with the slab held still, so by the reduced mass the stretch of a bond to one of its atoms is too low, by up to about half where that atom is much the lighter. The layer is held still too, so the stretch of a heavy atom's bond to one of its light atoms can be several times too low. The layer's copies are spectators, and whatever the equation names is added to them. Every structure has that same count, which stay whole on the slab but are arranged anew, and its energy is taken against the layer alone, as its own search arranged it, which needn't be the lowest way. What is added can squeeze the spectators into the rest of a small cell, which can cost more than on a wide face at this coverage. Only a metal atom that is added, bare or in a complex, may bond to spectators, and not if one of its ligands is their like. Any other bond to one counts as another species, and so as another step. Whether such a layer would form, or last at a process's temperature, isn't tested here. Each reactant and product is at its lowest found, in a cell of its own with the whole layer. But SiH4* was sought by landing the free molecule, so a lower form may lie behind a barrier. A path may pass through such a form, and the values still count from the given one.", "the_layer_alone_in_rev-vdW-DF2": {"copies_by_their_bonds": {"I to 1 Si and 1 Ti": 6, "I to 1 Si": 2, "I to 1 Si and 2 Ti": 1}, "it_rebuilds_the_face": "It moves atoms of the slab by up to about 1.2 Å."}, "search": "The learned potential PET-MAD began 18 scans and 40 guesses with the bonds half made, tried tops in 112 further arrangements of the spectators, and refined the lowest.", "known_errors": ["Against 15 barriers of small molecules on Ru, Rh, Ir and NiAl, derived from measurements (three are those of functionals that match molecular beams, one of them RPBE), the mean absolute error was 0.41 eV (46% of the mean size) in rev-vdW-DF2, 0.50 (55%) in r²SCAN+rVV10, 0.35 (39%) in optB88-vdW and 0.16 (18%) in RPBE. On average rev-vdW-DF2 put the 7 from the gas 0.56 eV (77%) too low, the 5 splittings on the surface 0.29 eV (31%) too low and the 3 recombinations 0.28 eV (22%) too high. In rev-vdW-DF2, 29 differences between them of over 0.2 eV (0.87 on average) were 58% off, and 86% had the right sign. So rev-vdW-DF2 missed our pass mark (0.2 eV and 25%, with differences under 50% off and 85% right in sign). RPBE met it. Trends between faces are barely tested. No measured case had a halogen, a precursor or a large ligand, or was on Mo or a silicide.", "That check is of clean faces. Among spectators only two values were checked, water's binding among O on Ru and CO's barrier to burning among O on Rh (with 0.44 of a layer, against the measured 0.5), and the mean absolute error was 0.18 eV (20% of the mean size) in rev-vdW-DF2, 0.33 (37%) in r²SCAN+rVV10, 0.18 (21%) in optB88-vdW and 0.27 (30%) in RPBE. These are too few for a pass.", "A lower arrangement may exist. A fragment that is no step's reactant has seldom had such a start.", "Of 161 random states and tops on covered faces, a search twice as long from another seed found one lower by over 0.1 eV for 29 (18%), by 1.12 eV at most, and only a higher one for 25. It found one for 1 of the 2 that had none.", "In 14 random cases with no spin in the narrower cells, VASP's r²SCAN+rVV10 gave the saddles' heights over their two ends within 0.008 eV of this program's on average (1.0% of their mean size), and 0.04 eV at worst."], "outcome": "Its barrier is unknown, which doesn't show that the step is slow. At the top that was found, a spectator had reacted or been pushed off, or an atom of the slab had left its site. That may mean that the layer leaves it no room or reacts with it, or only that the search failed.", "reaction_energy_eV": {"covered": {"rev-vdW-DF2": 0.19, "r²SCAN+rVV10": 0.23, "optB88-vdW": 0.43, "RPBE": 0.94, "range": "0.75 eV, 168% of their mean size (0.24 eV without RPBE)", "signs": "agree"}, "clean": {"rev-vdW-DF2": -0.47, "r²SCAN+rVV10": -0.54, "optB88-vdW": -0.35, "RPBE": -0.2}}, "doubts": ["Some of these results are doubtful; see the notes after them."], "notes_on_the_results": {"doubts": ["SiH4*, with the layer, moves an atom of the slab by about 1.2 Å, so it doesn't simply lie on the face as that was cut.", "In rev-vdW-DF2 1 of 6 starts of SiH4* didn't stay as they were. The lowest of those bonded to a spectator, or changed or pushed off one, 0.79 eV above the given state.", "SiH4* on the clean face has a pose 0.14 eV lower in rev-vdW-DF2 that counts as broken, though its Si–H distance is only 1.97 Å, so its energy depends on where a bond is taken to end.", "In rev-vdW-DF2 4 of 6 starts of SiH4* on the clean face didn't stay as they were. The lowest of those became SiH3* + H*, 0.14 eV below the given state, which may be short-lived.", "H*, with the layer, moves an atom of the slab by about 1.59 Å, so it doesn't simply lie on the face as that was cut.", "SiH3*, with the layer, moves an atom of the slab by about 1.43 Å, so it doesn't simply lie on the face as that was cut."]}, "run_times": ["a search for a fragment's layers with the learned potential PET-MAD (90 atoms): 1,979 s on 16 vCPUs (AMD EPYC).", "anneals by molecular dynamics, and relaxations with a learned potential, and not DFT (81 atoms): 85 s on one shared H100.", "relaxations with a learned potential, and not DFT (81 atoms): 1 s on one shared H100.", "rev-vdW-DF2 relaxation of a slab in our DFT code, 4 runs (81 atoms): 67 to 127 s each on 16 vCPUs (AMD EPYC).", "rev-vdW-DF2 single point on a slab in our DFT code, with a search for lower electronic states, 4 runs (81 to 86 atoms): 23 to 307 s each on 16 vCPUs (AMD EPYC).", "a search for a fragment's poses with the learned potential PET-MAD (77 atoms): 201 s on 16 vCPUs (AMD EPYC).", "a search for a step's saddles with the learned potential PET-MAD, 2 runs (77 to 86 atoms): 1,194 to 1,656 s each on 16 vCPUs (AMD EPYC).", "a search for a fragment's poses among spectators with the learned potential PET-MAD (86 atoms): 874 s on 16 vCPUs (AMD EPYC).", "rev-vdW-DF2 search for a saddle and its ends in our DFT code, with the learned potential PET-MAD choosing the steps (86 atoms): 2,956 s on 16 vCPUs (AMD EPYC).", "r²SCAN+rVV10 single point on a slab in our DFT code, with a search for lower electronic states, 2 runs (81 to 86 atoms): 134 to 155 s each on 16 vCPUs (AMD EPYC).", "optB88-vdW single point on a slab in our DFT code, with a search for lower electronic states, 2 runs (81 to 86 atoms): 55 to 72 s each on 16 vCPUs (AMD EPYC, Intel Xeon).", "RPBE single point on a slab in our DFT code, with a search for lower electronic states, 2 runs (81 to 86 atoms): 37 to 45 s each on 16 vCPUs (AMD EPYC).", "rev-vdW-DF2 force constants of an adsorbate by finite differences in our DFT code (86 atoms): 787 s on 16 vCPUs (Intel Xeon)."]}